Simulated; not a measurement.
{"formula": "BaMgPF", "space_group": "P4/nmm", "property": "large polarons", "method": {"name": "r²SCAN, by Fröhlich's model and Feynman's solution of it, from the band masses, the Born charges and the vibrations at Γ", "program": "dft", "known_error": "In our tests on six simple semiconductors and halides, the electrons' coupling lay within 20% of the value that follows from measurements in five (listed by Devreese, arXiv:cond-mat/0004497) and was half of it in CuCl (whose measured phonon we took from memory), and holes, edges of d or f bands and compounds of Pb, Bi or Po weren't tested."}, "notes": ["Masses are in electron masses, at the polar phonons' energy from each band edge, and α is the Fröhlich coupling. The model leaves out short-range forces, which can trap a carrier whatever its α.", "Here k is in the reciprocal vectors of the cell that is given.", "The remaining notes are on the crystal's structure and ground state.", "The gap in r²SCAN is typically 20 to 30% too narrow, by our tests."], "values": {"electron_frohlich_coupling": 1.87, "electron_polaron_binding_meV": 64, "electron_polaron_mass_m_e": 0.74, "hole_frohlich_coupling": 3.53, "hole_polaron_binding_meV": 125, "hole_polaron_mass_m_e": null, "mean_longitudinal_polar_phonon_meV": 33}, "structure": {"origin_choice": 2, "cell": {"a": 4.319, "c": 9.518}, "sites": [["Ba", "2c", 0.25, 0.25, 0.3404], ["Mg", "2a", 0.75, 0.25, 0], ["P", "2c", 0.25, 0.25, 0.8478], ["F", "2b", 0.75, 0.25, 0.5]], "relaxed_in": "r²SCAN", "starting_structure": "a calculated one, made by putting other elements into a structure from the Materials Project or the Crystallography Open Database and relaxing it with the learned potential PET-OMat"}, "ground_state": {"method": "r²SCAN", "program": "dft", "energy_above_hull_meV_per_atom": 0, "magnetic_order": "none"}, "notes_on_the_results": {"notes": ["ε∞ is 5.08 and ε₀ is 13.2, and 1/ε∞ − 1/ε₀, as a mean over directions, is 0.122. The longitudinal polar modes that screen most lie between 15 and 45 meV. One mean stands for them only roughly.", "Electrons, at Γ: the conductivity mass is 0.52, and α uses ⟨√m⟩² = 0.53. Summed over the polar modes, α is 1.87, and with a mean phonon of 33 meV the length √(ħ/2mω) is 14.7 Å. The polaron is bound by 63.9 meV, and its mass is 0.74.", "Holes, at Γ: the conductivity mass is 1.6, and α uses ⟨√m⟩² = 1.8, over 2 bands. Summed over the polar modes, α is 3.53, and with a mean phonon of 34 meV the length √(ħ/2mω) is 8.0 Å. The polaron is bound by 125 meV, and its mass is 18. With the band's anisotropy, the coupling is taken to add to the polaron's mass as α = 6.67 would in a round band. The bands' mixing, which is left out, would make the polaron heavier. By direction and band, the masses run from about 0.27 to 59 or more, so one mass stands for them only roughly. The polaron's mass counts as no value, since at so strong a coupling it rises steeply with any error in α, and the carrier may trap itself. Another valley at a point near k = (0.18, 0.18, 0.5), 0.10 eV further from the gap, is left out."]}, "run_times": {"this_property": ["r²SCAN DFPT Γ-point phonons, permittivity and Born charges with their ground state (8 atoms, 100 k-points, further k-points of its own for the field's response): 24 s on 16 vCPUs (AMD EPYC).", "r²SCAN single point with band energies, 4 runs (8 atoms, 64 k-points): from 6 s (bands at 7 k-points) to 10 s (bands at 49 k-points) on 4 vCPUs (AMD EPYC), summing to 28 s.", "Together these used 8.3 vCPU-minutes."]}}